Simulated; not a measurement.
{"series": "The hops that limit the travel of guests between the sites in zinc-blende ZnTe, at the charge +2", "what_changes": "the guest", "about": "These values are gathered from the members' own records, and the series may have further members that aren't given here. A pair of members is compared in the methods that have both. The methods disagree on it if two put it in opposite orders, each by more than any stated margin, and it's otherwise too close to tell if one is within that margin. Signs are counted likewise. A percentage is null where the mean size is within the margin. Agreement between methods doesn't show that they're right.", "quantities": [{"quantity": "the migration volume, in Å³", "methods_and_checks": ["Plane-wave PAW DFT, from supercells' stresses, with each method on its own lattice. This kind missed its check against measurements. The main methods missed five measured migration volumes, all small, by 93% of their mean size on average. Only one was in a host with a gap, germanium, where r²SCAN has the right sign but over twice the size. No saddle's anisotropy was checked. A migration volume can depend on the supercell's size, mostly in oxides and Ge. In r²SCAN a larger supercell changed 13 of 77 migration volumes by over 10% and 0.5 Å³, with a median of 19% among those. Ten of them were among the 32 in oxides, and two among the five in Ge."], "members": [{"member": "an interstitial Be", "note": "In its lowest form the added Be has taken a site of Zn, and the atom between the sites is the Zn that it ousted.", "r²SCAN": 3.2, "HSE06": 4.2, "PBEsol": 1.7}, {"member": "an interstitial Ca", "r²SCAN": 10.9, "HSE06": 12.0, "PBEsol": 8.9}, {"member": "an interstitial Ge", "r²SCAN": 9.8, "HSE06": 11.2, "PBEsol": 8.1}, {"member": "an interstitial Hf", "note": "The atom that moves most is Zn. In its lowest form the added Hf has taken a site of Zn, and the atom between the sites is the Zn that it ousted.", "r²SCAN": -9.2, "HSE06": -9.3, "PBEsol": -12.3}, {"member": "an interstitial Mg", "r²SCAN": 11.0, "HSE06": 11.7, "PBEsol": 9.6}, {"member": "an interstitial Mn", "r²SCAN": 2.3, "HSE06": 2.2, "PBEsol": 2.7}, {"member": "an interstitial Si", "r²SCAN": 14.5, "HSE06": 15.1, "PBEsol": 13.9}, {"member": "an interstitial Sn", "note": "The atom that moves most is Zn.", "r²SCAN": 5.2, "HSE06": 5.3, "PBEsol": 2.1}], "agreement": {"margin": 0.7, "all methods": {"on_each_member's_sign": {"agree": 8, "disagree": 0}, "on_each_pair's_order": {"agree": 23, "disagree": 1, "too_close_to_tell": 4}}, "HSE06 against r²SCAN": {"on_each_member's_sign": {"agree": 8, "disagree": 0}, "on_each_pair's_order": {"agree": 26, "disagree": 0, "too_close_to_tell": 2}, "mean_difference": 0.587, "mean_absolute_difference_as_percent_of_the_mean_size": 7.7, "mean_absolute_difference_in_changes_between_members_as_percent_of_their_mean_size": 8.1}, "PBEsol against r²SCAN": {"on_each_member's_sign": {"agree": 8, "disagree": 0}, "on_each_pair's_order": {"agree": 24, "disagree": 1, "too_close_to_tell": 3}, "mean_difference": -1.63, "mean_absolute_difference_as_percent_of_the_mean_size": 20.9, "mean_absolute_difference_in_changes_between_members_as_percent_of_their_mean_size": 16.4}}}]}